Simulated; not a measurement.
{"material": "amorphous InGaZnO₄", "defect": "Sr in place of In", "method": "These results are calculated by density functional theory, in the hybrid HSE06 unless a key names another functional. The film is modelled by 6 periodic cells, with no surface, which were chosen from 8 for a low energy and a wide gap. First the learned potential PET-MAD-S 1.6 quenched them from the melt at about 60 K/ps, with springs to keep hot anions from pairing. r²SCAN then aged each by keeping whichever of over 100 local disturbances lowered it, and r²SCAN+rVV10 relaxed it to zero stress. Plain r²SCAN then relaxed its atoms once more. Each site is a random In atom of a cell. The film only relaxes about the defect, and isn't melted or annealed with it, so an impurity that was there during growth may be bonded otherwise. Our plane-wave PAW DFT code relaxed each charge at fixed volume and spin, first in r²SCAN (500 eV) from distorted starts and from the neighbouring charges' structures, and then in HSE06 (450 eV) from the best of those, at the k-point (¼, ¼, ¼), with Γ too for the band edges. Spin–orbit coupling and zero-point motion are left out. Charged cells have Kumagai and Oba's correction, and vertical levels that of Gake et al., both in our own code, with the film's dielectric constants from perturbation theory in r²SCAN, at Γ in one to three of its cells.", "known_error": "In our tests, mostly on vacancies, H and main-group guests in oxides and nitrides, a site's thermodynamic level in HSE06 moved by 0.05 eV in VASP at the same structures (root mean square), by 0.2 in a cell four times as large, and by 0.2 with 60% more starts, which moved a mean of six sites by 0.1. Most hardly moved, and a few by 1 eV or more. Those starts moved HSE06's vertical levels by 0.4 eV, and formation energies in both HSE06 and r²SCAN by 0.2, apart from two sites in Si₃N₄. Where we compared them, HSE06's gaps of such cells lay from about 1.5 eV under measured ones (SiO₂ and AlN) to about 1 over (Nb₂O₅), so whether a level near an edge is in a real film's gap isn't settled.", "check_against_measurements": "In HSE06, eleven vertical levels in amorphous oxides were 0.9 eV from measured absorption, photoemission and detrapping energies (root mean square), which misses our bar of 0.6, though an absorption also has the attraction that these leave out. The error in a change was 1.2 eV, against 2.1 for predicting none. HSE06's thermodynamic levels in two silicate glasses failed against redox potentials in melts: under 80% of pairs were in order, and changes were worse than predicting none. A melt compensates each charge and these cells don't, and the errors follow the defect's charge, by about 1 eV for each unit.", "definitions": "A level is the Fermi level at which two relaxed charges are equal in energy, whatever barrier lies between them. A vertical level keeps the atoms of its first charge, and has no attraction between electron and hole. Each method's edges are its own highest filled and lowest empty levels of the same cell with nothing added. They can be tail states, and they and the film's own traps can lie on the miscoordinated atoms that a fast quench leaves. U is the level at which a charge gains an electron less that at which it loses one. It is given only at sites where every carrier is on or beside the defect, and the spin on the Sr changes in both steps with no bond between anions made or broken, so its mean needn't be the difference of the mean levels. A carrier counts as spread if under about half of it lies in a sphere of 15 atoms' volume. So small a cell can't hold a shallow, hydrogen-like state. A state with no unpaired electron is spin-restricted. Each method has its own state of each charge, which is the lowest that it found, except that one with a spread carrier has to be 0.7 eV lower to count, and one with a carrier trapped elsewhere 0.5 eV. Charges that weren't tried can be lower, as the film itself can trap further carriers. A bond is any contact within 0.45 Å of the covalent radii's sum that no third atom bridges at over 80°. Formation energies have the Fermi level at the method's own valence edge, and exchange atoms with fcc Sr and tetragonal In. They leave out what the glass itself gained, where undoing the defect shows a gain. If the Sr held all the change, its formal valence would be the charge plus 3. An atom's spin or share is that in its Voronoi cell.", "charges_tried": ["0", "−1"], "site": "2 of 6", "place_angstrom": [3.79, 6.86, 1.08], "bonds_of_the_In_that_was_there_in_r2scan": "O at 2.11, O at 2.14, O at 2.17, O at 2.23, O at 2.26 Å", "the_host_cells_atoms_by_number_of_bonds_in_r2scan": {"Ga": {"4": 6, "5": 8, "6": 1}, "In": {"5": 10, "6": 5}, "O": {"3": 24, "4": 36}, "Zn": {"4": 9, "5": 6}}, "structure_before_relaxing_made_from_the_r2scan_host": {"lattice_angstrom": [[10.762, 0.066, 0.097], [0.063, 10.805, 0.177], [0.095, 0.18, 10.939]], "positions_angstrom": {"Ga1": [2.59, 1.94, 9.95], "Ga2": [9.46, 5.18, 1.3], "Ga3": [8.39, 5.13, 3.94], "Ga4": [1.26, 4.55, 8.1], "Ga5": [6.29, 9.72, 11.12], "Ga6": [4.01, 0.73, 1.12], "Ga7": [6.74, 2.55, 2.58], "Ga8": [10.68, 6.8, 5.81], "Ga9": [8.2, 8.57, 4.91], "Ga10": [0.87, 7.82, 10.65], "Ga11": [3.27, 10.95, 4.59], "Ga12": [10.82, 9.31, 8.26], "Ga13": [5.03, 8.96, 6.16], "Ga14": [10.84, 10.17, 5.41], "Ga15": [7.65, 3.0, 7.92], "In16": [9.28, 6.02, 9.02], "In17": [0.11, 2.49, 3.29], "In18": [4.53, 4.32, 8.61], "In19": [1.58, 4.73, 0.12], "In20": [5.02, 1.25, 7.4], "In21": [2.47, 7.81, 7.76], "In22": [6.45, 4.66, 0.59], "In23": [7.12, 6.26, 6.6], "In24": [5.58, 7.35, 9.18], "In25": [9.94, 1.98, 0.24], "In26": [10.5, 1.49, 8.12], "In27": [7.66, 9.73, 8.04], "In28": [9.11, 10.71, 2.88], "In29": [1.54, -0.77, 1.87], "O30": [0.79, 1.58, 9.8], "O31": [6.65, 2.2, 6.33], "O32": [8.01, 4.81, 7.81], "O33": [10.56, 5.55, 7.14], "O34": [3.7, 5.92, 4.23], "O35": [1.93, 3.27, 3.97], "O36": [2.5, 5.78, 7.56], "O37": [8.74, 2.41, 9.47], "O38": [5.19, 3.3, 3.35], "O39": [0.21, 6.23, 1.0], "O40": [3.24, 0.99, 2.78], "O41": [0.17, 4.73, 9.59], "O42": [0.91, 6.65, 4.17], "O43": [9.47, 10.35, 9.03], "O44": [1.7, 10.01, 4.28], "O45": [2.45, 6.85, 10.43], "O46": [6.78, 5.02, 4.88], "O47": [5.78, 6.3, 1.88], "O48": [5.98, 2.78, 8.81], "O49": [10.55, 3.63, 1.44], "O50": [3.52, 1.16, 5.84], "O51": [9.92, 0.97, 4.46], "O52": [4.34, 8.73, 8.19], "O53": [4.11, 3.74, 6.53], "O54": [4.89, 8.53, 10.82], "O55": [5.25, 6.01, 7.52], "O56": [10.02, 9.07, 4.0], "O57": [6.51, 7.97, 5.59], "O58": [0.98, 3.03, 7.03], "O59": [4.65, 9.75, 4.46], "O60": [8.87, 6.41, 2.65], "O61": [7.66, 8.47, 0.38], "O62": [3.41, 2.37, 0.53], "O63": [7.3, 1.08, 3.52], "O64": [8.87, 6.82, 5.34], "O65": [8.54, 0.46, 0.73], "O66": [9.07, 2.29, 6.86], "O67": [7.85, 4.05, 2.41], "O68": [2.81, 10.54, 0.41], "O69": [7.53, 7.61, 8.38], "O70": [5.66, 10.69, 1.51], "O71": [9.84, 4.11, 4.41], "O72": [6.04, 10.35, 6.89], "O73": [6.3, 2.59, 0.79], "O74": [10.92, 0.94, 1.97], "O75": [0.5, 8.24, 6.59], "O76": [1.64, 9.1, 9.21], "O77": [10.29, 7.79, 9.43], "O78": [2.63, 3.78, 9.35], "O79": [3.59, 0.92, 8.82], "O80": [8.37, 5.52, 10.86], "O81": [0.57, 10.71, 7.01], "O82": [2.87, 4.91, 1.76], "O83": [3.44, 7.96, 5.93], "O84": [5.09, 5.59, 10.27], "O85": [6.61, 10.75, 9.64], "O86": [8.71, 9.92, 6.14], "O87": [10.83, 8.96, 1.07], "O88": [7.55, 9.1, 3.23], "O89": [2.63, 8.15, 2.28], "Zn90": [9.31, 9.74, 10.92], "Zn91": [3.38, 3.04, 2.48], "Zn92": [2.5, 2.79, 5.85], "Zn93": [7.36, 7.53, 2.01], "Zn94": [2.01, 5.19, 3.55], "Zn95": [7.1, 1.61, 10.35], "Zn96": [2.75, 7.88, 4.16], "Zn97": [6.07, 10.35, 3.41], "Zn98": [5.56, 3.35, 5.28], "Zn99": [5.35, 5.39, 3.52], "Zn100": [10.04, 3.86, 6.28], "Zn101": [10.63, 7.55, 2.73], "Zn102": [8.13, 1.13, 5.47], "Zn103": [3.49, 9.87, 9.66], "Zn104": [3.84, 5.79, 6.11], "Sr105": [3.79, 6.86, 1.08]}}, "gap_in_hse06_ev": 2.61, "gap_in_r2scan_ev": 1.39, "levels": [{"charges": "0/−1", "above_valence_edge_in_hse06_ev": 0.68, "below_conduction_edge_in_hse06_ev": 1.94, "above_valence_edge_in_r2scan_ev": 0.3, "notes_on_hse06": ["Here the spin changes on the atoms beside the Sr, and hardly on the Sr itself."]}], "vertical_levels": [{"from_charge": "0", "to_charge": "−1", "above_valence_edge_in_hse06_ev": 2.07, "below_conduction_edge_in_hse06_ev": 0.54}], "states_in_hse06": [{"charge": "0", "unpaired_electrons": 1, "carriers": "on or beside the defect", "lowest_of_the_charges_tried_at_fermi_levels": "below 0.68 eV", "formation_energy_in_r2scan_ev": -1.68, "bonds_of_the_added_Sr": "O at 2.38, O at 2.44, O at 2.45, O at 2.48, O at 2.53, O at 2.83, O at 3.02, O at 3.05 Å", "atoms_with_most_spin": [{"atom": "O89", "spin": 0.7, "from_the_added_atom_angstrom": 2.4, "bonds": "Zn at 1.92, In at 2.20, Zn at 2.28, Sr at 2.44 Å"}, {"atom": "O68", "spin": 0.14, "from_the_added_atom_angstrom": 3.0, "bonds": "Ga at 1.83, In at 2.09, Zn at 2.16, Sr at 3.05 Å"}, {"atom": "O42", "spin": 0.12, "from_the_added_atom_angstrom": 4.2, "bonds": "Ga at 1.85, Zn at 1.96, Zn at 2.05, Zn at 2.20 Å"}], "other_minima": [{"uncorrected_energy_over_this_in_hse06_ev": -0.44, "unpaired_electrons": 1, "carriers": "some trapped elsewhere in the film"}], "unpaired_electrons_tried_in_either_method": [1], "starts": {"HSE06": 4, "r²SCAN": 10}, "largest_force_ev_per_angstrom": 0.042, "relaxed_positions_of_atoms_that_moved_over_0.15_angstrom": {"Ga3": [8.35, 4.99, 3.84], "Ga6": [3.86, 0.43, 1.32], "Ga9": [7.96, 8.56, 4.99], "Ga11": [3.34, 10.99, 4.75], "Ga12": [10.94, 9.33, 8.13], "Ga13": [4.93, 8.87, 6.31], "In20": [5.09, 1.09, 7.62], "In21": [2.63, 7.6, 8.14], "In28": [8.93, 10.79, 2.88], "In29": [1.11, -0.79, 2.04], "O34": [3.7, 6.06, 4.16], "O40": [3.82, 1.06, 3.05], "O44": [1.71, 10.26, 4.32], "O45": [2.39, 6.87, 10.27], "O47": [6.05, 6.23, 1.98], "O50": [3.57, 1.12, 6.08], "O54": [5.03, 8.61, 10.73], "O56": [10.23, 9.26, 3.63], "O57": [6.36, 7.86, 5.64], "O59": [4.54, 9.59, 4.57], "O62": [3.03, 1.94, 0.72], "O63": [7.15, 1.07, 3.53], "O67": [7.87, 3.89, 2.38], "O68": [2.87, 9.83, 1.0], "O73": [6.14, 2.65, 0.79], "O75": [0.33, 8.41, 6.34], "O77": [10.44, 7.73, 9.19], "O79": [3.69, 0.79, 9.14], "O82": [2.75, 4.7, 1.78], "O83": [3.29, 7.9, 6.14], "O87": [10.78, 9.04, 0.85], "O89": [2.06, 8.03, 2.58], "Zn90": [9.32, 9.9, 10.85], "Zn96": [2.59, 7.94, 4.42], "Zn97": [5.91, 10.33, 3.45], "Zn103": [3.53, 9.75, 9.87], "Sr105": [3.81, 6.94, 1.28]}}, {"charge": "−1", "unpaired_electrons": 0, "lowest_of_the_charges_tried_at_fermi_levels": "above 0.68 eV", "formation_energy_in_r2scan_ev": -1.39, "correction_included_in_hse06_ev": 0.12, "bonds_of_the_added_Sr": "O at 2.38, O at 2.39, O at 2.48, O at 2.53, O at 2.54, O at 2.97, O at 2.98 Å", "unpaired_electrons_tried_in_either_method": [0], "starts": {"HSE06": 2, "r²SCAN": 7}, "largest_force_ev_per_angstrom": 0.03, "relaxed_positions_of_atoms_that_moved_over_0.15_angstrom": {"In20": [5.07, 1.14, 7.49], "In21": [2.59, 7.65, 8.02], "In29": [1.32, -0.81, 1.92], "O32": [7.83, 4.82, 7.94], "O33": [10.4, 5.46, 7.19], "O36": [2.26, 5.79, 7.31], "O40": [3.56, 1.07, 2.89], "O42": [0.87, 6.44, 4.34], "O44": [1.66, 10.23, 4.3], "O45": [2.39, 6.86, 10.21], "O47": [6.03, 6.27, 1.97], "O54": [5.01, 8.61, 10.75], "O62": [3.27, 2.18, 0.53], "O68": [2.88, 10.15, 0.68], "O75": [0.35, 8.33, 6.44], "O77": [10.35, 7.71, 9.25], "O82": [2.74, 4.73, 1.78], "O83": [3.34, 7.97, 6.04], "O87": [10.79, 9.03, 0.88], "O89": [1.99, 8.07, 2.56], "Zn93": [7.51, 7.55, 1.99], "Zn96": [2.48, 7.89, 4.38], "Zn101": [10.81, 7.48, 2.81], "Sr105": [3.74, 7.01, 1.34]}}]}